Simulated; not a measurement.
{"material": "Pnma NiSi(011) on P4/mbm Ta₃B₂(100)", "family": "joints between two conductors", "design": {"substrate": "Ta3B2", "film": "NiSi", "fit": 1}, "method": "One abrupt interface between two stoichiometric slabs in vacuum, at 0 K, with the film strained to the substrate. Indices are on the axes of each space group's standard setting. Each crystal was relaxed beforehand in r²SCAN+rVV10 in VASP. The learned potential PET-MAD ranked its faces and endings, and with D3 chose the arrangement, and but for magnetic metals and some other magnets set the film's thinning and inner displacements and each slab's far face, which DFT holds as they are. r²SCAN+rVV10 in our DFT code (PAW, 480 eV, dipole correction) relaxed up to 6 Å on each side of the interface, and the same atoms of each slab alone, for up to three pairs of endings. The values are those of the pair with the highest work of separation less the cost of its two cuts, which is the potential's less what the bare slabs gain in DFT.", "check_against_measurements": {"summary": "The works were compared with published values for 30 pairs. The 6 pairs of solid elements, whose values rest on estimated surface energies, were 0.27 J/m² off (root mean square), but the 24 of a metal on a carbide, nitride or boride, mostly measured as liquid drops and then raised by 28% (the median by which the solid metals' calculated surface energies exceed their liquids' measured surface tensions), were 1.3 J/m² too high on average, and their differences hardly beat predicting none (1.15 against 1.26 J/m²). The work functions of 41 faces, nearly all of elements, were 0.31 eV off, and 0.11 eV too low on average. Works between other compounds, and the distance, are unchecked. About a fifth of the library was added after this comparison: most of its magnets, ordered alloys and semimetals, every crystal of over 24 atoms, and those with Pr, Nd or a noble gas.", "properties": {"work of separation": {"bar": "missed, with an error in a change of 1.18 J/m², against a bar of 0.45 and 1.44 for predicting no change", "least_change_taken_as_resolved": "1.45 J/m²"}, "contact potential": {"bar": "missed, with an error in a change of 0.41 eV, against a bar of 0.30 and 0.82 for predicting no change", "least_change_taken_as_resolved": "0.45 eV"}}}, "warnings": ["Nothing tests how far the two crystals would react in time, or whether this interface could be grown. Other faces, endings or oxygen contents can give very different values."], "caution": "Some of these results are doubtful; see the notes after them.", "substrate": {"formula": "Ta3B2", "space_group": "P4/mbm", "lattice_lengths_A": [6.169, 6.169, 3.28], "face": "(100)", "cells_in_the_ending": 1, "outer_planes_before_relaxing": "Ta, B at 0.7 Å, Ta at 1.1 Å, Ta at 2.0 Å", "on_the_relaxed_bare_face": "each element's outermost atom lies at a depth of 0.0 Å for Ta and 0.8 Å for B", "bare_work_function_eV": 3.6}, "film": {"formula": "NiSi", "space_group": "Pnma", "lattice_lengths_A": [5.109, 3.329, 5.567], "face": "(011)", "cells_in_the_ending": 1, "outer_planes_before_relaxing": "Si₂, Ni₂ at 0.8 Å, Ni₂ at 1.1 Å, Si₂ at 1.9 Å", "on_the_relaxed_bare_face": "each element's outermost atom lies at a depth of 0.0 Å for Si and 0.8 Å for Ni", "note": "The lattice lengths are the unstrained crystal's, and the bare levels the strained film's.", "bare_work_function_eV": 4.93}, "fit": "2 cells of NiSi(011) on 3 of Ta₃B₂(100), with [01-1] along [010], in 60.7 Å² and 140 atoms; the film is strained by −3.7% and −4.9% in the plane and +4.5% along its normal", "values": {"work_of_separation_J_per_m2": 5.28, "shortest_distance_across_A": 2.07, "contact_potential_eV": 1.34}, "standard_errors": {}, "definitions": {"work_of_separation_J_per_m2": "The energy to part the interface into two relaxed slabs, with the film still strained.", "shortest_distance_across_A": "The shortest distance between an atom of the substrate and one of the film.", "contact_potential_eV": "The film's work function less the substrate's, on the bare faces that join."}, "search": ["the learned potential PET-MAD, with D3's dispersion, relaxed 48 placings of 3 pairs of endings, and has a work of separation of 5.51 J/m² for this one", "Ta₃B₂ ends, before relaxing and in one cell of its face, in Ta, B at 0.7 Å, Ta at 1.1 Å, Ta at 2.0 Å", "NiSi ends, before relaxing and in one cell of its face, in Si₂, Ni₂ at 0.8 Å, Ni₂ at 1.1 Å, Si₂ at 1.9 Å"], "other_endings": ["in the same DFT with Ta₃B₂ ending in Ta, B at 0.4 Å, Ta at 1.1 Å, B at 1.8 Å, which ranks 1.09 J/m² behind: contact potential +0.69 eV and work of separation 3.92 J/m², with a bare work function of 4.25 eV for Ta₃B₂ and Si–B nearest across (its joined cell's furthest atom, of Si, moved 1.59 Å; less sure, for a rearranged joined cell)", "in the same DFT with Ta₃B₂ ending in B, Ta at 0.4 Å, Ta at 1.3 Å, B at 1.7 Å, which ranks 1.26 J/m² behind: contact potential +0.32 eV and work of separation 4.03 J/m², with a bare work function of 4.62 eV for Ta₃B₂ and Si–B nearest across (its joined cell's furthest atom, of Si, moved 2.32 Å; less sure, for a rearranged joined cell and the start of a reaction or of mixing)"], "bonding": "shortest distance across 2.07 Å (Si–B, the film's atom first); contacts within 1.17 times their covalent radii and 0.7 Å of both atoms' shortest: Si–B 9.9 per nm² at 2.07–2.22 Å, Si–Ta 26.4 per nm² at 2.55–3.19 Å, Ni–Ta 23.1 per nm² at 2.57–3.13 Å", "structure": {"cell_A": [[0.0, 6.169, 0.0], [-9.841, 0.0, 0.0], [0.0, 0.0, 40.32]], "symbols": "B Ta Ta B Ta B Ta Ta B Ta B Ta Ta B Ta B Ta Ta B Ta B Ta Ta B Ta B Ta Ta B Ta B Ta Ta B Ta B Ta Ta B Ta B Ta Ta B Ta B Ta Ta B Ta B Ta Ta B Ta B Ta Ta B Ta Si Si Ni Ni Ni Ni Si Si Si Si Ni Ni Ni Ni Si Si Si Si Ni Ni Ni Ni Si Si Si Si Ni Ni Ni Ni Si Si Si Si Ni Ni Ni Ni Si Si Si Si Ni Ni Ni Ni Si Si Si Si Ni Ni Ni Ni Si Si Si Si Ni Ni Ni Ni Si Si Si Si Ni Ni Ni Ni Si Si Si Si Ni Ni Ni Ni Si Si", "substrate_atoms": 60, "positions_from_the_learned_potential_A": [[-6.56, 2.49, 7.03], [-4.92, 4.1, 7.23], [-4.92, 1.07, 7.99], [-6.56, 5.46, 8.5], [-6.56, 3.09, 9.2], [-6.56, 0.67, 9.77], [-4.92, 5.09, 10.26], [-4.92, 1.97, 11.13], [-6.56, 3.76, 11.58], [-6.56, 0.0, 12.23], [-6.56, 2.41, 12.9], [-4.92, 4.17, 13.32], [-4.92, 1.09, 14.22], [-6.56, 5.5, 14.64], [-6.57, 3.07, 15.31], [-6.56, 0.68, 16.01], [-4.91, 5.1, 16.37], [-4.92, 1.96, 17.26], [-6.56, 3.81, 17.52], [-6.46, 6.12, 18.51], [-3.28, 2.49, 7.03], [-1.64, 4.1, 7.23], [-1.64, 1.07, 7.99], [-3.28, 5.46, 8.5], [-3.28, 3.09, 9.2], [-3.28, 0.67, 9.77], [-1.64, 5.09, 10.26], [-1.64, 1.97, 11.13], [-3.28, 3.76, 11.58], [-3.28, 0.0, 12.23], [-3.28, 2.41, 12.9], [-1.64, 4.17, 13.32], [-1.64, 1.09, 14.22], [-3.28, 5.5, 14.63], [-3.27, 3.07, 15.3], [-3.27, 0.68, 16.02], [-1.64, 5.11, 16.36], [-1.65, 1.94, 17.28], [-3.24, 3.8, 17.52], [-3.23, 6.07, 18.6], [-0.0, 2.49, 7.03], [-8.2, 4.1, 7.23], [-8.2, 1.07, 7.99], [-0.0, 5.46, 8.5], [-0.0, 3.09, 9.2], [-0.0, 0.67, 9.77], [-8.2, 5.09, 10.26], [-8.2, 1.97, 11.13], [-0.0, 3.76, 11.58], [0.0, 0.0, 12.23], [0.0, 2.41, 12.9], [-8.2, 4.18, 13.32], [-8.2, 1.09, 14.23], [-9.84, 5.5, 14.64], [-0.0, 3.08, 15.32], [-0.0, 0.69, 16.02], [-8.2, 5.12, 16.4], [-8.21, 1.97, 17.29], [-0.03, 3.83, 17.56], [-0.06, 6.14, 18.6], [-5.79, 4.59, 33.29], [-4.89, 1.51, 33.29], [-6.66, 2.69, 32.53], [-8.95, 5.77, 32.53], [-6.46, 0.22, 32.14], [-4.23, 3.31, 32.13], [-7.43, 4.51, 31.32], [-8.18, 1.42, 31.32], [-5.71, 2.64, 30.48], [-4.97, 5.73, 30.48], [-6.65, 0.79, 29.56], [-8.96, 3.88, 29.56], [-6.5, 4.44, 29.2], [-4.18, 1.36, 29.2], [-7.44, 2.58, 28.33], [-8.17, 5.66, 28.32], [-5.69, 0.76, 27.48], [-4.99, 3.85, 27.48], [-6.63, 5.09, 26.6], [-8.98, 2.01, 26.61], [-6.52, 2.58, 26.25], [-4.17, 5.67, 26.24], [-7.45, 0.74, 25.37], [-8.16, 3.83, 25.37], [-5.66, 5.14, 24.52], [-4.95, 1.99, 24.58], [-6.63, 3.25, 23.75], [-8.99, 0.18, 23.52], [-6.47, 0.79, 23.34], [-4.2, 3.72, 23.31], [-7.32, 5.02, 22.51], [-8.18, 2.02, 22.41], [-5.68, 2.66, 21.78], [-4.79, 6.03, 21.34], [-6.92, 0.66, 20.95], [-8.92, 4.76, 20.93], [-6.41, 4.42, 20.52], [-4.48, 1.68, 20.03], [-6.66, 2.36, 19.42], [-8.25, 4.15, 18.89], [-0.87, 4.59, 33.29], [-9.81, 1.51, 33.29], [-1.74, 2.69, 32.53], [-4.03, 5.77, 32.53], [-1.54, 0.22, 32.14], [-9.15, 3.31, 32.13], [-2.51, 4.51, 31.32], [-3.26, 1.42, 31.32], [-0.79, 2.64, 30.48], [-0.05, 5.73, 30.48], [-1.73, 0.79, 29.56], [-4.04, 3.88, 29.56], [-1.58, 4.44, 29.2], [-9.1, 1.36, 29.2], [-2.52, 2.58, 28.33], [-3.25, 5.66, 28.32], [-0.77, 0.76, 27.48], [-0.07, 3.85, 27.48], [-1.71, 5.09, 26.6], [-4.06, 2.01, 26.61], [-1.6, 2.58, 26.25], [-9.09, 5.67, 26.24], [-2.53, 0.74, 25.37], [-3.24, 3.83, 25.37], [-0.8, 5.11, 24.49], [-0.04, 2.0, 24.51], [-1.73, 3.19, 23.67], [-4.02, 0.19, 23.56], [-1.6, 0.73, 23.17], [-9.1, 3.84, 23.31], [-2.54, 4.97, 22.54], [-3.19, 1.95, 22.03], [-0.77, 3.35, 21.48], [-0.05, 0.58, 21.33], [-1.74, 1.75, 20.15], [-3.82, 4.03, 20.85], [-1.6, 5.34, 20.58], [-8.87, 2.21, 20.15], [-1.67, 3.9, 18.91], [-4.84, 4.02, 18.84]], "relaxed_positions_A": [[-6.56, 2.49, 7.03], [-4.92, 4.1, 7.23], [-4.92, 1.07, 7.99], [-6.56, 5.46, 8.5], [-6.56, 3.09, 9.2], [-6.56, 0.67, 9.77], [-4.92, 5.09, 10.26], [-4.92, 1.97, 11.13], [-6.56, 3.76, 11.58], [-6.56, 0.0, 12.23], [-6.56, 2.41, 12.9], [-4.92, 4.17, 13.32], [-4.92, 1.08, 14.21], [-6.57, 5.48, 14.66], [-6.57, 3.06, 15.32], [-6.57, 0.68, 16.02], [-4.92, 5.1, 16.4], [-4.92, 1.94, 17.28], [-6.57, 3.79, 17.58], [-6.52, 6.1, 18.58], [-3.28, 2.49, 7.03], [-1.64, 4.1, 7.23], [-1.64, 1.07, 7.99], [-3.28, 5.46, 8.5], [-3.28, 3.09, 9.2], [-3.28, 0.67, 9.77], [-1.64, 5.09, 10.26], [-1.64, 1.97, 11.13], [-3.28, 3.76, 11.58], [-3.28, 0.0, 12.23], [-3.28, 2.41, 12.9], [-1.64, 4.17, 13.32], [-1.64, 1.08, 14.2], [-3.28, 5.49, 14.64], [-3.28, 3.06, 15.3], [-3.29, 0.68, 16.03], [-1.64, 5.12, 16.36], [-1.65, 1.92, 17.26], [-3.24, 3.81, 17.52], [-3.21, 6.07, 18.63], [-0.0, 2.49, 7.03], [-8.2, 4.1, 7.23], [-8.2, 1.07, 7.99], [-0.0, 5.46, 8.5], [0.0, 3.09, 9.2], [-0.0, 0.67, 9.77], [-8.2, 5.09, 10.26], [-8.2, 1.97, 11.13], [-0.0, 3.76, 11.58], [0.0, 0.0, 12.23], [0.0, 2.41, 12.9], [-8.2, 4.17, 13.32], [-8.2, 1.08, 14.22], [-9.84, 5.49, 14.64], [0.0, 3.07, 15.31], [0.0, 0.68, 16.02], [-8.21, 5.11, 16.41], [-8.21, 1.96, 17.3], [-0.04, 3.83, 17.57], [-0.09, 6.13, 18.62], [-5.78, 4.54, 33.39], [-4.88, 1.46, 33.39], [-6.65, 2.63, 32.62], [-8.93, 5.72, 32.63], [-6.45, 0.17, 32.24], [-4.21, 3.26, 32.23], [-7.41, 4.45, 31.42], [-8.17, 1.36, 31.42], [-5.7, 2.59, 30.57], [-4.96, 5.67, 30.58], [-6.63, 0.74, 29.66], [-8.95, 3.83, 29.66], [-6.49, 4.38, 29.3], [-4.17, 1.3, 29.3], [-7.42, 2.52, 28.42], [-8.16, 5.61, 28.42], [-5.68, 0.71, 27.58], [-4.98, 3.79, 27.58], [-6.62, 5.04, 26.7], [-8.96, 1.96, 26.7], [-6.5, 2.52, 26.34], [-4.16, 5.61, 26.34], [-7.44, 0.69, 25.46], [-8.14, 3.77, 25.46], [-5.64, 5.15, 24.58], [-4.93, 2.01, 24.64], [-6.62, 3.29, 23.83], [-8.98, 0.19, 23.6], [-6.47, 0.82, 23.44], [-4.15, 3.73, 23.37], [-7.3, 5.05, 22.55], [-8.16, 2.0, 22.45], [-5.65, 2.72, 21.85], [-4.74, 6.09, 21.43], [-6.81, 0.71, 21.03], [-8.9, 4.82, 20.93], [-6.41, 4.44, 20.54], [-4.45, 1.74, 20.08], [-6.65, 2.37, 19.44], [-8.31, 4.09, 18.92], [-0.86, 4.54, 33.39], [-9.8, 1.46, 33.39], [-1.73, 2.63, 32.62], [-4.01, 5.72, 32.63], [-1.53, 0.17, 32.24], [-9.13, 3.26, 32.23], [-2.49, 4.45, 31.42], [-3.25, 1.36, 31.42], [-0.78, 2.59, 30.57], [-0.04, 5.67, 30.58], [-1.71, 0.74, 29.66], [-4.03, 3.83, 29.66], [-1.57, 4.38, 29.3], [-9.09, 1.3, 29.3], [-2.5, 2.52, 28.42], [-3.24, 5.61, 28.42], [-0.76, 0.71, 27.58], [-0.06, 3.79, 27.58], [-1.7, 5.04, 26.7], [-4.04, 1.96, 26.7], [-1.58, 2.52, 26.34], [-9.08, 5.61, 26.34], [-2.52, 0.69, 25.46], [-3.22, 3.77, 25.46], [-0.78, 5.12, 24.57], [-0.02, 2.02, 24.59], [-1.7, 3.22, 23.71], [-4.02, 0.22, 23.63], [-1.6, 0.77, 23.35], [-9.08, 3.84, 23.35], [-2.48, 5.02, 22.58], [-3.11, 1.98, 22.06], [-0.73, 3.38, 21.49], [-0.16, 0.56, 21.44], [-1.69, 1.75, 20.11], [-3.85, 4.11, 20.92], [-1.62, 5.3, 20.56], [-8.86, 2.11, 20.21], [-1.68, 3.86, 18.91], [-4.79, 4.0, 18.87]], "largest_force_eV_per_A": 0.028}, "notes_on_the_results": {"warnings": ["The joined cell has rearranged, moving an atom of Si in NiSi by 3.2 Å, and another search could end elsewhere.", "The crystals have begun to react or mix, and the values include that. These atoms have lost at least half of their shortest bonds to their own crystal, and are bonded to the other: 1 Si of NiSi (from Ni to B)."]}, "run_times": ["structure search with the learned potential PET-MAD and D3 (140 atoms): 442 s on 16 vCPUs (AMD EPYC).", "r²SCAN+rVV10 relaxation of a slab in our DFT code, 7 runs (60 to 140 atoms): 94 to 607 s each on 16 vCPUs (AMD EPYC, Intel Xeon).", "r²SCAN+rVV10 single point of a slab in our DFT code, 7 runs (60 to 140 atoms): 47 to 778 s each on 16 vCPUs (Intel Xeon)."]}